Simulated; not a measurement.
{"material": "amorphous TiO₂ on Ga₂AsSb", "family": "amorphous insulators on silicon, germanium and other cubic channels", "design": {"channel": "Ga2AsSb", "host": "Ti", "guest": null, "share": 0.4, "nitrogen": 0}, "what": "one periodic stack of amorphous TiO₂ and Ga₂AsSb(001), with two interfaces", "formula": "Ga48Ti48As20O108Sb20", "method": "A stack is periodic, with two abrupt interfaces on Ga₂AsSb(001), and has no native oxide, interlayer, hydrogen or fixed charge. Both of the channel's faces end in Ga. The insulator has just enough extra anions to take the electrons of the faces' cut bonds. The channel is an unstrained, ordered cell of eight atoms, and not a random alloy. The insulator was melted and quenched between the faces by the learned potential PET-MAD, with every mass set to 25 u, under restraints that keep the channel whole, its back bonds free of anions, the anions apart and the film unpolarised. Then r²SCAN relaxed it for up to about eight steps at one k-point, with the channel's inner planes held, and lined up the two sides by the potentials at their atoms. The insulator's edges are medians over 6 cells of the glass alone, which PET-MAD quenched and r²SCAN relaxed. They are from PBE0 with 1/ε∞ of exact exchange, in one snapshot of PET-MAD's zero-point and 300 K vibrations. The channel's edges are HSE06's at r²SCAN's lattice, with the valence edge raised as spin–orbit coupling raises r²SCAN's. The code is our DFT code, but for the channel's lattice and spin–orbit shift and the glass's ε∞, which are VASP's.", "check_against_measurements": {"summary": "This method failed its check, against internal photoemission from one group on 12 channels and photoemission from seven groups on silicon. Between channels, a change in the insulator's conduction edge over the channel's valence edge was 0.68 eV off (root mean square), where 0.5 was allowed and predicting no change gives 0.70. A change of insulator was 0.69 eV off for electrons, against 0.64, and 0.87 for holes, against 0.92. Without silica, both were about twice as far off as predicting no change. Against internal photoemission, the conduction edges of insulators other than silica lay 0.5 eV too low on silicon, on average, and 0.5 eV too high on germanium. Barriers for holes were 0.7 eV too high on average, and Al₂O₃'s and HfO₂'s on silicon 0.9 to 2.3 eV too high. Nine of the alloy channels weren't compared, SiGe among them. The channel's gap, which the barrier for electrons subtracts, is unchecked, as are the density, the permittivity and the bonds.", "properties": {}}, "caveats": ["The potential feels no long-range field, and it sets where the ions near the interface end up, and so the interface's dipole. Melting eight pairs again in r²SCAN moved their mean barriers by up to 0.7 eV, and the standard errors leave that out.", "A stack has a gap if r²SCAN gives it over 0.3 eV at its one k-point. The others are averaged in, and the mean is unsound if they are the majority.", "By our own rule, a cell is partly crystallised if its cations' strongest Bragg peak is over half a perfect crystal's. Glassy ones have 0.15 to 0.4 of it, and some lie between.", "The hybrid's gaps of these glasses can miss those of real films by about 2 eV either way. Silica's is 9.9 eV against a measured 8.9 (Afanas'ev and Stesmans, 2000)."], "this_stack": {"electron_barrier_ev": 0.682, "hole_barrier_ev": 3.573, "r2scan_gap_at_one_k_point_ev": 0.688}, "mean_of_all_stacks": {"electron_barrier_ev": 0.909, "hole_barrier_ev": 3.347, "percent_with_a_gap": 100.0}, "partly_crystallised": false, "strongest_bragg_peak_of_the_cations": 0.199, "mean_atom_of_the_channel_faces": {"bonds_to_insulator_anions": 2.062, "bonds_to_insulator_cations": 0.062, "bonds_along_the_face": 0.0, "share_with_under_four_bonds": 0.0}, "largest_force_left_ev_angstrom": 0.076, "quench_ps": 14.4, "structure_from_learned_potential": {"lattice_angstrom": [[11.814, 0.0, 0.0], [0.0, 11.814, 0.0], [0.0, 0.0, 32.524]], "sites_fractional": [["Ga", 0.9728, 0.9684, 0.4572], ["Ga", 0.2756, 0.2885, 0.4589], ["Ga", 0.0356, 0.5113, 0.4531], ["Ga", 0.2197, 0.7366, 0.4463], ["Ga", 0.5309, 0.9972, 0.4493], ["Ga", 0.6959, 0.2234, 0.458], ["Ga", 0.4832, 0.4776, 0.4471], ["Ga", 0.7627, 0.774, 0.4547], ["As", 0.1376, 0.3782, 0.4083], ["Sb", 0.3714, 0.1222, 0.4132], ["As", 0.1107, 0.8754, 0.4078], ["Sb", 0.3719, 0.6276, 0.4051], ["As", 0.6145, 0.3619, 0.4069], ["Sb", 0.8681, 0.1298, 0.4151], ["As", 0.6386, 0.8738, 0.4044], ["Sb", 0.8704, 0.6152, 0.413], ["Ga", 0.0094, 0.2484, 0.3666], ["Ga", 0.2372, 0.0017, 0.3651], ["Ga", 0.0007, 0.742, 0.3642], ["Ga", 0.241, 0.5016, 0.361], ["Ga", 0.4997, 0.2395, 0.363], ["Ga", 0.7487, 0.0083, 0.3629], ["Ga", 0.5134, 0.7508, 0.3628], ["Ga", 0.7358, 0.4946, 0.365], ["As", 0.125, 0.125, 0.3178], ["Sb", 0.375, 0.375, 0.3178], ["As", 0.125, 0.625, 0.3178], ["Sb", 0.375, 0.875, 0.3178], ["As", 0.625, 0.125, 0.3178], ["Sb", 0.875, 0.375, 0.3178], ["As", 0.625, 0.625, 0.3178], ["Sb", 0.875, 0.875, 0.3178], ["Ga", 0.0087, 0.0, 0.2724], ["Ga", 0.2413, 0.25, 0.2724], ["Ga", 0.0087, 0.5, 0.2724], ["Ga", 0.2413, 0.75, 0.2724], ["Ga", 0.5087, 0.0, 0.2724], ["Ga", 0.7413, 0.25, 0.2724], ["Ga", 0.5087, 0.5, 0.2724], ["Ga", 0.7413, 0.75, 0.2724], ["As", 0.125, 0.375, 0.227], ["Sb", 0.375, 0.125, 0.227], ["As", 0.125, 0.875, 0.227], ["Sb", 0.375, 0.625, 0.227], ["As", 0.625, 0.375, 0.227], ["Sb", 0.875, 0.125, 0.227], ["As", 0.625, 0.875, 0.227], ["Sb", 0.875, 0.625, 0.227], ["Ga", 0.0087, 0.25, 0.1816], ["Ga", 0.2413, 0.0, 0.1816], ["Ga", 0.0087, 0.75, 0.1816], ["Ga", 0.2413, 0.5, 0.1816], ["Ga", 0.5087, 0.25, 0.1816], ["Ga", 0.7413, 0.0, 0.1816], ["Ga", 0.5087, 0.75, 0.1816], ["Ga", 0.7413, 0.5, 0.1816], ["As", 0.125, 0.125, 0.1362], ["Sb", 0.375, 0.375, 0.1362], ["As", 0.125, 0.625, 0.1362], ["Sb", 0.375, 0.875, 0.1362], ["As", 0.625, 0.125, 0.1362], ["Sb", 0.875, 0.375, 0.1362], ["As", 0.625, 0.625, 0.1362], ["Sb", 0.875, 0.875, 0.1362], ["Ga", 0.0036, 0.0062, 0.0898], ["Ga", 0.2441, 0.2506, 0.0924], ["Ga", 0.0111, 0.5011, 0.091], ["Ga", 0.2406, 0.7494, 0.0884], ["Ga", 0.5081, 0.0003, 0.0914], ["Ga", 0.7382, 0.2502, 0.0903], ["Ga", 0.5064, 0.5003, 0.0893], ["Ga", 0.7434, 0.7442, 0.0906], ["As", 0.1368, 0.3818, 0.0495], ["Sb", 0.3636, 0.1174, 0.0469], ["As", 0.1197, 0.8827, 0.0448], ["Sb", 0.3714, 0.6199, 0.0422], ["As", 0.6176, 0.3683, 0.0439], ["Sb", 0.8739, 0.1359, 0.044], ["As", 0.626, 0.8741, 0.0489], ["Sb", 0.8752, 0.6192, 0.044], ["Ga", 0.0305, 0.2554, 0.0057], ["Ga", 0.2054, 0.0301, 0.9991], ["Ga", 0.9762, 0.7837, 0.0043], ["Ga", 0.2177, 0.516, 0.9966], ["Ga", 0.5099, 0.2208, 0.0023], ["Ga", 0.7391, 0.999, 0.0045], ["Ga", 0.4867, 0.776, 0.0058], ["Ga", 0.7361, 0.4928, 0.0012], ["O", 0.6996, 0.5423, 0.6376], ["O", 0.5569, 0.3317, 0.6399], ["O", 0.1768, 0.0257, 0.5733], ["O", 0.7044, 0.2924, 0.5086], ["Ti", 0.667, 0.1964, 0.8478], ["Ti", 0.7098, 0.9148, 0.7509], ["Ti", 0.9474, 0.4198, 0.9234], ["O", 0.2092, 0.6591, 0.8735], ["Ti", 0.581, 0.6567, 0.6333], ["O", 0.053, 0.3227, 0.5824], ["O", 0.3993, 0.9362, 0.5684], ["O", 0.7352, 0.7391, 0.9232], ["O", 0.3809, 0.8863, 0.9943], ["O", 0.5992, 0.1897, 0.7934], ["O", 0.238, 0.9192, 0.6382], ["O", 0.3794, 0.397, 0.4812], ["O", 0.3407, 0.134, 0.7668], ["O", 0.7103, 0.7406, 0.5071], ["O", 0.3953, 0.5017, 0.8647], ["O", 0.8728, 0.1666, 0.5813], ["O", 0.6872, 0.2276, 0.911], ["O", 0.1224, 0.6342, 0.4724], ["Ti", 0.1059, 0.8951, 0.5932], ["Ti", 0.6091, 0.6541, 0.9331], ["O", 0.8222, 0.4189, 0.8722], ["O", 0.5732, 0.8315, 0.8509], ["Ti", 0.0839, 0.8798, 0.7629], ["O", 0.5966, 0.7847, 0.665], ["O", 0.6094, 0.0668, 0.8685], ["Ti", 0.3508, 0.8652, 0.9405], ["O", 0.6314, 0.5999, 0.9828], ["O", 0.2765, 0.013, 0.4957], ["Ti", 0.1296, 0.2727, 0.8663], ["O", 0.9855, 0.966, 0.8062], ["O", 0.0316, 0.5444, 0.9123], ["O", 0.4643, 0.2024, 0.9452], ["O", 0.9805, 0.7645, 0.7552], ["O", 0.3843, 0.7427, 0.7996], ["O", 0.8216, 0.6923, 0.5767], ["Ti", 0.3137, 0.2289, 0.7165], ["O", 0.3533, 0.3518, 0.6781], ["Ti", 0.1682, 0.0975, 0.5208], ["O", 0.4442, 0.5665, 0.5379], ["Ti", 0.6068, 0.0922, 0.9314], ["O", 0.1301, 0.8702, 0.8704], ["O", 0.7561, 0.9352, 0.5537], ["O", 0.3194, 0.4112, 0.5957], ["O", 0.553, 0.4585, 0.7147], ["O", 0.8821, 0.8562, 0.4822], ["O", 0.2179, 0.9357, 0.8002], ["O", 0.7145, 0.3052, 0.7045], ["Ti", 0.8253, 0.8576, 0.9344], ["O", 0.6041, 0.3421, 0.8568], ["O", 0.1021, 0.5313, 0.7687], ["Ti", 0.2411, 0.7919, 0.8432], ["O", 0.0032, 0.2965, 0.8955], ["O", 0.1123, 0.1426, 0.9846], ["O", 0.8195, 0.9165, 0.7142], ["Ti", 0.3677, 0.4438, 0.5405], ["O", 0.9292, 0.1429, 0.6771], ["O", 0.9758, 0.3603, 0.7251], ["O", 0.9814, 0.7704, 0.9447], ["O", 0.2534, 0.5022, 0.9412], ["O", 0.2679, 0.0122, 0.9451], ["O", 0.8937, 0.5447, 0.7987], ["Ti", 0.3452, 0.012, 0.6113], ["Ti", 0.6357, 0.2857, 0.5562], ["O", 0.7902, 0.9979, 0.6373], ["O", 0.7526, 0.9909, 0.796], ["Ti", 0.341, 0.1311, 0.918], ["O", 0.4101, 0.8205, 0.7206], ["O", 0.7166, 0.9788, 0.9443], ["O", 0.4956, 0.4037, 0.7895], ["Ti", 0.7802, 0.5495, 0.5837], ["Ti", 0.5242, 0.4719, 0.8384], ["O", 0.8544, 0.8825, 0.9909], ["O", 0.6375, 0.1434, 0.5784], ["O", 0.2344, 0.2333, 0.9065], ["Ti", 0.0834, 0.3831, 0.7634], ["O", 0.1976, 0.8453, 0.7216], ["O", 0.8638, 0.3428, 0.6528], ["Ti", 0.6988, 0.3909, 0.9043], ["Ti", 0.0559, 0.4527, 0.5481], ["O", 0.7297, 0.3776, 0.7829], ["O", 0.1811, 0.7729, 0.5747], ["O", 0.6125, 0.1042, 0.4741], ["O", 0.9728, 0.7271, 0.8386], ["O", 0.5793, 0.6906, 0.582], ["O", 0.4851, 0.2272, 0.7278], ["O", 0.3563, 0.1673, 0.6109], ["Ti", 0.3052, 0.7355, 0.7489], ["O", 0.583, 0.9953, 0.7286], ["O", 0.9908, 0.3739, 0.9722], ["O", 0.2134, 0.5102, 0.5383], ["Ti", 0.3557, 0.8956, 0.516], ["Ti", 0.8424, 0.8189, 0.541], ["O", 0.3611, 0.0886, 0.8637], ["O", 0.2687, 0.7696, 0.5002], ["O", 0.4608, 0.9948, 0.8053], ["Ti", 0.9046, 0.9935, 0.6745], ["Ti", 0.9068, 0.3103, 0.5991], ["O", 0.6384, 0.7851, 0.7647], ["O", 0.2325, 0.7733, 0.9429], ["Ti", 0.856, 0.4067, 0.8142], ["O", 0.011, 0.4204, 0.4984], ["O", 0.2134, 0.2402, 0.5075], ["Ti", 0.4153, 0.4953, 0.6942], ["O", 0.4772, 0.8897, 0.4858], ["Ti", 0.5982, 0.631, 0.523], ["O", 0.4845, 0.3308, 0.5599], ["Ti", 0.1652, 0.9682, 0.6857], ["Ti", 0.5116, 0.8917, 0.6891], ["Ti", 0.1676, 0.6614, 0.5324], ["O", 0.5853, 0.6055, 0.8212], ["O", 0.9077, 0.4642, 0.5767], ["O", 0.6238, 0.1175, 0.9887], ["O", 0.7842, 0.4335, 0.9501], ["O", 0.0338, 0.9349, 0.6479], ["Ti", 0.0123, 0.6493, 0.7901], ["O", 0.0421, 0.9852, 0.7244], ["O", 0.0425, 0.0516, 0.4971], ["Ti", 0.7635, 0.0594, 0.5869], ["O", 0.2411, 0.1049, 0.6928], ["Ti", 0.8732, 0.0859, 0.7982], ["O", 0.1072, 0.6271, 0.9874], ["O", 0.5732, 0.5833, 0.4723], ["O", 0.7344, 0.3537, 0.5949], ["O", 0.3576, 0.8572, 0.8742], ["Ti", 0.4846, 0.9568, 0.8609], ["O", 0.0333, 0.6156, 0.547], ["O", 0.1599, 0.1581, 0.8279], ["O", 0.8672, 0.1639, 0.7533], ["Ti", 0.6922, 0.3814, 0.6524], ["O", 0.4799, 0.9918, 0.9206], ["O", 0.9969, 0.3345, 0.8082], ["O", 0.4538, 0.5793, 0.6509], ["O", 0.1692, 0.736, 0.7907], ["Ti", 0.2545, 0.5129, 0.8857], ["O", 0.4896, 0.7494, 0.9461], ["O", 0.4514, 0.9815, 0.6518], ["Ti", 0.5431, 0.7443, 0.8068], ["Ti", 0.2783, 0.0699, 0.8137], ["O", 0.8842, 0.9252, 0.8891], ["O", 0.975, 0.8726, 0.5649], ["Ti", 0.1042, 0.6759, 0.9352], ["O", 0.6042, 0.5189, 0.9016], ["O", 0.1847, 0.4095, 0.8529], ["Ti", 0.8717, 0.2628, 0.7056], ["Ti", 0.4099, 0.3088, 0.6162], ["O", 0.3333, 0.5977, 0.7273], ["O", 0.2135, 0.31, 0.7447], ["Ti", 0.986, 0.8715, 0.853], ["Ti", 0.5974, 0.3443, 0.7525], ["O", 0.6873, 0.5175, 0.5415], ["Ti", 0.5024, 0.1023, 0.7642], ["O", 0.8166, 0.1882, 0.8364]]}, "structure_after_r2scan": {"lattice_angstrom": [[11.814, 0.0, 0.0], [0.0, 11.814, 0.0], [0.0, 0.0, 32.524]], "sites_fractional": [["Ga", 0.9785, 0.9707, 0.4553], ["Ga", 0.2789, 0.294, 0.4586], ["Ga", 0.039, 0.5167, 0.4523], ["Ga", 0.2247, 0.7419, 0.4447], ["Ga", 0.5333, 0.0008, 0.4485], ["Ga", 0.6987, 0.2267, 0.4576], ["Ga", 0.4839, 0.4803, 0.4465], ["Ga", 0.7665, 0.7784, 0.4539], ["As", 0.14, 0.3812, 0.4084], ["Sb", 0.3731, 0.1253, 0.414], ["As", 0.1133, 0.8774, 0.4064], ["Sb", 0.3748, 0.6301, 0.4044], ["As", 0.6155, 0.3633, 0.4071], ["Sb", 0.8707, 0.1324, 0.4154], ["As", 0.641, 0.8764, 0.404], ["Sb", 0.8717, 0.6174, 0.4134], ["Ga", 0.011, 0.2497, 0.3663], ["Ga", 0.2403, 0.0049, 0.3648], ["Ga", 0.0013, 0.7422, 0.3637], ["Ga", 0.2431, 0.5039, 0.3606], ["Ga", 0.5006, 0.2402, 0.3628], ["Ga", 0.7512, 0.0114, 0.3626], ["Ga", 0.5161, 0.7532, 0.3623], ["Ga", 0.7372, 0.4964, 0.3649], ["As", 0.125, 0.125, 0.3178], ["Sb", 0.375, 0.375, 0.3178], ["As", 0.125, 0.625, 0.3178], ["Sb", 0.375, 0.875, 0.3178], ["As", 0.625, 0.125, 0.3178], ["Sb", 0.875, 0.375, 0.3178], ["As", 0.625, 0.625, 0.3178], ["Sb", 0.875, 0.875, 0.3178], ["Ga", 0.0087, 0.0, 0.2724], ["Ga", 0.2413, 0.25, 0.2724], ["Ga", 0.0087, 0.5, 0.2724], ["Ga", 0.2413, 0.75, 0.2724], ["Ga", 0.5087, 0.0, 0.2724], ["Ga", 0.7413, 0.25, 0.2724], ["Ga", 0.5087, 0.5, 0.2724], ["Ga", 0.7413, 0.75, 0.2724], ["As", 0.125, 0.375, 0.227], ["Sb", 0.375, 0.125, 0.227], ["As", 0.125, 0.875, 0.227], ["Sb", 0.375, 0.625, 0.227], ["As", 0.625, 0.375, 0.227], ["Sb", 0.875, 0.125, 0.227], ["As", 0.625, 0.875, 0.227], ["Sb", 0.875, 0.625, 0.227], ["Ga", 0.0087, 0.25, 0.1816], ["Ga", 0.2413, 0.0, 0.1816], ["Ga", 0.0087, 0.75, 0.1816], ["Ga", 0.2413, 0.5, 0.1816], ["Ga", 0.5087, 0.25, 0.1816], ["Ga", 0.7413, 0.0, 0.1816], ["Ga", 0.5087, 0.75, 0.1816], ["Ga", 0.7413, 0.5, 0.1816], ["As", 0.125, 0.125, 0.1362], ["Sb", 0.375, 0.375, 0.1362], ["As", 0.125, 0.625, 0.1362], ["Sb", 0.375, 0.875, 0.1362], ["As", 0.625, 0.125, 0.1362], ["Sb", 0.875, 0.375, 0.1362], ["As", 0.625, 0.625, 0.1362], ["Sb", 0.875, 0.875, 0.1362], ["Ga", 0.0058, 0.0051, 0.0901], ["Ga", 0.247, 0.2472, 0.0925], ["Ga", 0.0132, 0.4992, 0.0912], ["Ga", 0.2429, 0.7473, 0.0886], ["Ga", 0.5089, 0.9989, 0.0912], ["Ga", 0.7407, 0.248, 0.0907], ["Ga", 0.5087, 0.4985, 0.0897], ["Ga", 0.7444, 0.7426, 0.091], ["As", 0.1388, 0.3778, 0.0493], ["Sb", 0.366, 0.1159, 0.0453], ["As", 0.1234, 0.882, 0.0446], ["Sb", 0.3747, 0.617, 0.0419], ["As", 0.6212, 0.367, 0.0436], ["Sb", 0.8766, 0.1347, 0.0437], ["As", 0.6284, 0.8728, 0.0483], ["Sb", 0.8781, 0.6185, 0.0441], ["Ga", 0.0335, 0.2507, 0.0053], ["Ga", 0.2066, 0.0283, 0.9983], ["Ga", 0.9787, 0.783, 0.0055], ["Ga", 0.2223, 0.5102, 0.9972], ["Ga", 0.5152, 0.2207, 0.0022], ["Ga", 0.7431, 0.9971, 0.0047], ["Ga", 0.4913, 0.7717, 0.0059], ["Ga", 0.7423, 0.4905, 0.0016], ["O", 0.7087, 0.5487, 0.6407], ["O", 0.56, 0.339, 0.6401], ["O", 0.1837, 0.0323, 0.5724], ["O", 0.7017, 0.2961, 0.5089], ["Ti", 0.6763, 0.1954, 0.8492], ["Ti", 0.7178, 0.9139, 0.7493], ["Ti", 0.9538, 0.4182, 0.923], ["O", 0.221, 0.6552, 0.8678], ["Ti", 0.5894, 0.6577, 0.6367], ["O", 0.0527, 0.3381, 0.5827], ["O", 0.406, 0.9402, 0.5688], ["O", 0.7429, 0.738, 0.9231], ["O", 0.3839, 0.8807, 0.9935], ["O", 0.6089, 0.1908, 0.7935], ["O", 0.2436, 0.9264, 0.6373], ["O", 0.3805, 0.4038, 0.4825], ["O", 0.35, 0.1419, 0.7685], ["O", 0.711, 0.749, 0.5063], ["O", 0.4027, 0.4955, 0.8658], ["O", 0.872, 0.1807, 0.5774], ["O", 0.6931, 0.2271, 0.9105], ["O", 0.129, 0.6382, 0.4712], ["Ti", 0.1129, 0.9028, 0.5925], ["Ti", 0.616, 0.6539, 0.9331], ["O", 0.8283, 0.4208, 0.8713], ["O", 0.5814, 0.8316, 0.8489], ["Ti", 0.0925, 0.8855, 0.7626], ["O", 0.6043, 0.791, 0.6655], ["O", 0.6149, 0.0659, 0.8681], ["Ti", 0.3557, 0.8594, 0.9402], ["O", 0.6373, 0.5966, 0.9821], ["O", 0.2865, 0.0215, 0.4946], ["Ti", 0.1419, 0.2687, 0.8695], ["O", 0.9948, 0.9682, 0.8064], ["O", 0.0362, 0.5439, 0.9115], ["O", 0.4728, 0.1988, 0.9441], ["O", 0.987, 0.771, 0.7549], ["O", 0.3927, 0.7451, 0.7983], ["O", 0.8286, 0.7054, 0.5757], ["Ti", 0.3197, 0.2325, 0.7179], ["O", 0.3585, 0.3548, 0.6789], ["Ti", 0.1742, 0.1019, 0.5195], ["O", 0.4479, 0.5755, 0.5383], ["Ti", 0.6124, 0.0908, 0.9315], ["O", 0.1431, 0.8733, 0.869], ["O", 0.7636, 0.9496, 0.5493], ["O", 0.322, 0.4183, 0.5962], ["O", 0.5591, 0.4604, 0.7151], ["O", 0.8895, 0.8576, 0.4814], ["O", 0.2258, 0.9418, 0.7976], ["O", 0.7205, 0.3083, 0.7046], ["Ti", 0.832, 0.8575, 0.9347], ["O", 0.6125, 0.3425, 0.8561], ["O", 0.106, 0.5364, 0.7679], ["Ti", 0.2513, 0.7896, 0.8418], ["O", 0.0094, 0.2959, 0.8936], ["O", 0.1114, 0.1374, 0.9821], ["O", 0.8252, 0.9181, 0.7115], ["Ti", 0.3705, 0.4532, 0.5409], ["O", 0.9342, 0.1463, 0.6764], ["O", 0.9839, 0.366, 0.722], ["O", 0.9875, 0.7669, 0.9459], ["O", 0.2521, 0.507, 0.94], ["O", 0.2722, 0.0066, 0.944], ["O", 0.8924, 0.5582, 0.7964], ["Ti", 0.3515, 0.0182, 0.6106], ["Ti", 0.6374, 0.2912, 0.5571], ["O", 0.7992, 0.0038, 0.634], ["O", 0.7633, 0.989, 0.794], ["Ti", 0.3498, 0.1244, 0.9189], ["O", 0.4168, 0.8243, 0.72], ["O", 0.7217, 0.9779, 0.9435], ["O", 0.4994, 0.4029, 0.7896], ["Ti", 0.7777, 0.5662, 0.5835], ["Ti", 0.531, 0.4712, 0.8385], ["O", 0.8593, 0.883, 0.9906], ["O", 0.6383, 0.1489, 0.5793], ["O", 0.2455, 0.2324, 0.9093], ["Ti", 0.0862, 0.3885, 0.7624], ["O", 0.2036, 0.8482, 0.7197], ["O", 0.8652, 0.3447, 0.6518], ["Ti", 0.7054, 0.3927, 0.9038], ["Ti", 0.0543, 0.4681, 0.5483], ["O", 0.7353, 0.3813, 0.7829], ["O", 0.1873, 0.7821, 0.5731], ["O", 0.6186, 0.1053, 0.4732], ["O", 0.9851, 0.7299, 0.8384], ["O", 0.6006, 0.6798, 0.5847], ["O", 0.493, 0.2303, 0.7281], ["O", 0.3609, 0.1738, 0.6098], ["Ti", 0.3113, 0.7385, 0.7481], ["O", 0.5913, 0.9978, 0.7285], ["O", 0.9994, 0.3705, 0.9708], ["O", 0.2148, 0.5204, 0.5392], ["Ti", 0.3603, 0.9017, 0.5158], ["Ti", 0.8506, 0.83, 0.5395], ["O", 0.3672, 0.0857, 0.8637], ["O", 0.2716, 0.7785, 0.4986], ["O", 0.4687, 0.9965, 0.8048], ["Ti", 0.9092, 0.9972, 0.6723], ["Ti", 0.9064, 0.3232, 0.5973], ["O", 0.6455, 0.7845, 0.7629], ["O", 0.2385, 0.7642, 0.9409], ["Ti", 0.8586, 0.4195, 0.8131], ["O", 0.0126, 0.4307, 0.4989], ["O", 0.2138, 0.2455, 0.5067], ["Ti", 0.4212, 0.4968, 0.6948], ["O", 0.4812, 0.8927, 0.4859], ["Ti", 0.6038, 0.6369, 0.5213], ["O", 0.4867, 0.3395, 0.5603], ["Ti", 0.1721, 0.9725, 0.6855], ["Ti", 0.5173, 0.8977, 0.6889], ["Ti", 0.1713, 0.6705, 0.5306], ["O", 0.5918, 0.604, 0.82], ["O", 0.9065, 0.4795, 0.5773], ["O", 0.628, 0.1154, 0.9885], ["O", 0.791, 0.4322, 0.9496], ["O", 0.0405, 0.9394, 0.6475], ["Ti", 0.0167, 0.655, 0.7893], ["O", 0.0508, 0.9909, 0.7243], ["O", 0.0516, 0.0518, 0.4951], ["Ti", 0.7683, 0.069, 0.5842], ["O", 0.2505, 0.1089, 0.6935], ["Ti", 0.8822, 0.0865, 0.7975], ["O", 0.1096, 0.6208, 0.9899], ["O", 0.5763, 0.5839, 0.472], ["O", 0.7338, 0.3662, 0.5945], ["O", 0.3674, 0.8543, 0.8733], ["Ti", 0.4914, 0.9555, 0.8605], ["O", 0.0343, 0.6301, 0.5446], ["O", 0.1641, 0.1605, 0.8282], ["O", 0.8746, 0.1686, 0.7533], ["Ti", 0.6967, 0.3868, 0.6529], ["O", 0.4852, 0.9895, 0.9203], ["O", 0.993, 0.3435, 0.8051], ["O", 0.4596, 0.5811, 0.6514], ["O", 0.1781, 0.7412, 0.7886], ["Ti", 0.2599, 0.512, 0.8847], ["O", 0.4953, 0.7471, 0.9453], ["O", 0.457, 0.988, 0.652], ["Ti", 0.5516, 0.7434, 0.8055], ["Ti", 0.284, 0.0742, 0.814], ["O", 0.8968, 0.9251, 0.8902], ["O", 0.9806, 0.8847, 0.5642], ["Ti", 0.1083, 0.6693, 0.9384], ["O", 0.6128, 0.5201, 0.9004], ["O", 0.19, 0.4057, 0.853], ["Ti", 0.8778, 0.2663, 0.7052], ["Ti", 0.4132, 0.3158, 0.6162], ["O", 0.3394, 0.5998, 0.7273], ["O", 0.2176, 0.3132, 0.7455], ["Ti", 0.998, 0.8744, 0.8536], ["Ti", 0.6016, 0.3449, 0.7527], ["O", 0.7, 0.5273, 0.5382], ["Ti", 0.5114, 0.1046, 0.765], ["O", 0.8245, 0.1807, 0.8371]]}, "definitions": "The barrier for holes is the channel's valence edge less the insulator's, and that for electrons is the insulator's conduction edge less the channel's. By our own rule, the glass's valence edge passes over one filled level for every 20 anions, which in oxides usually puts it 0.2 to 0.7 eV under the highest, and with nitrogen can put it further. Its conduction edge passes over up to as many empty levels that are spread over fewer than ten atoms.", "run_times": ["r²SCAN and HSE06 on the channel's crystal in our DFT code (8 atoms): 91 s on 16 vCPUs (AMD EPYC).", "melt, quench and vibrations of the glass with PET-MAD, 6 runs (105 atoms): 1,273 to 3,228 s each on 4 vCPUs (AMD EPYC, Intel Xeon).", "r²SCAN relaxation of the glass in our DFT code, 6 runs (105 atoms): 143 to 1,404 s each on 16 vCPUs (AMD EPYC, Intel Xeon).", "levels of the glass in our DFT code, once with HSE06 and twice with dielectric-dependent PBE0, 6 runs (105 atoms): 282 to 732 s each on 16 vCPUs (AMD EPYC).", "melt and quench of the insulator on the channel with PET-MAD, 10 runs (244 atoms): 607 to 1,477 s each on 16 vCPUs (AMD EPYC, Intel Xeon).", "r²SCAN relaxation of the stack in our DFT code, 10 runs (244 atoms): 222 to 754 s each on 16 vCPUs (AMD EPYC, Intel Xeon)."]}